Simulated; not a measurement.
{"formula": "V2Ir3Al", "space_group": "P4/mmm", "property": "magnetic ground state among collinear orders", "method": {"name": "r²SCAN", "program": "dft", "known_error": "On metals of V to Ni other than oxides and halides in our tests, it told rightly whether a magnet has a net moment or is an antiferromagnet in 82 of 96, made strong magnets' net moments 14% too large on average, and gave moments to 13 of 22 that have no magnetic order. Its competing phases and elements may have used any of our builds. Put on one zero, their energies agreed within 0.13 meV per atom in nine of ten, but about one magnetic run in fifty ended in another state."}, "notes": ["The moments are spins alone, and a site's is that within a sphere whose radius is about 0.4 of its atom's shortest bond.", "The values with spin–orbit coupling rest on a further run, with no atom moved and the spins started along c. All the others leave it out.", "Plain r²SCAN's moments in the antiferromagnetic metals that we tested were about right where the measured ones are large, but 1 to 2 μB too high where those are about 2 μB or less. Plain r²SCAN also gives moments, small or large, to many metals that have no magnetic order."], "caution": "Some of these results are doubtful; see the notes after them.", "structure": {"cell": {"a": 2.812, "c": 10.373}, "sites": [["V", "2g", 0, 0, 0.1723], ["Ir", "1c", 0.5, 0.5, 0], ["Ir", "2h", 0.5, 0.5, 0.3395], ["Al", "1b", 0, 0, 0.5]], "relaxed_in": "r²SCAN", "starting_structure": "a calculated one from the Alexandria database"}, "values": {"magnetic_order": "antiferromagnetic", "kind_of_order_is_decided_in_this_method": true, "net_moment_μB_per_formula_unit": 0.0, "site_moments_μB": {"V": [0.73, -0.73]}, "with_spin_orbit": {"sizes_of_spin_moments_μB": {"V": 0.73}}, "without_it_on_the_same_k_points": {"sizes_of_spin_moments_μB": {"V": 0.74}}, "list_of_orders": [{"order": "the ground state's order (spins opposed in 1/4 of the V–V pairs at 2.81 Å, none at 3.57 Å and none at 6.79 Å)", "energy_meV_per_magnetic_atom": -2.9}, {"order": "spins opposed in none of the V–V pairs at 2.81 Å, none at 3.57 Å and all at 6.79 Å", "energy_meV_per_magnetic_atom": -2.2}, {"order": "parallel spins", "energy_meV_per_magnetic_atom": 0}, {"order": "spins opposed in none of the V–V pairs at 2.81 Å, all at 3.57 Å and all at 6.79 Å", "energy_meV_per_magnetic_atom": 3.2}]}, "ground_state": {"method": "r²SCAN", "program": "dft", "energy_above_hull_meV_per_atom": 27}, "notes_on_the_results": {"notes": ["By their coarse meshes of k-points, the list's energies can be several meV off.", "Spins are opposed in 1/4 of the V–V pairs at 2.81 Å and in none at 3.58 Å. The spins form (100) layers 2.8 Å apart, two up and two down.", "This is the lowest state found from 14 collinear starts. The list's distances and energies, per V, are from rougher runs with fewer k-points, on the structure relaxed from parallel spins. With the two compared states relaxed and with the full k-points, this state lies 6.9 meV per V below parallel spins. The list leaves out further states, from +6.3 up.", "In its magnetic order, a distortion shifts atoms by up to 0.02 Å, which is averaged out in the structure that is given."]}}